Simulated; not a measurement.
{"formula": "K4Y3ScO8", "space_group": "R-3m", "property": "spin–orbit splittings at the band edges", "method": {"name": "r²SCAN with spin–orbit coupling", "program": "dft", "known_error": "In our tests on 11 semiconductors with no atom heavier than tellurium, r²SCAN's split-off energies were typically 5% under the measured ones (in Carrier and Wei, arXiv:cond-mat/0403409), while its gaps are usually too narrow, and its spin splittings have had only one test against measurement (Sakano et al., arXiv:1205.3005)."}, "notes": ["The bands, and so the gap, were made self-consistent with spin–orbit coupling, with no atom moved.", "The crystal has an inversion, which with time reversal keeps every level twofold, so no band's spins are split.", "The remaining notes are on the crystal's structure and ground state.", "The gap in r²SCAN is typically 20 to 30% too narrow, by our tests."], "values": {"r²SCAN_gap_without_the_coupling_eV": 4.36, "r²SCAN_gap_with_the_coupling_eV": 4.34, "valence_top_at": "Γ", "conduction_bottom_at": "Γ", "valence_spin_splitting_meV": 0, "valence_spin_splitting_coefficient_α_eV_Å": 0, "conduction_spin_splitting_meV": 0, "conduction_spin_splitting_coefficient_α_eV_Å": 0}, "structure": {"cell": {"a": 6.796, "c": 18.522}, "sites": [["K", "3a", 0, 0, 0], ["K", "9e", 0.5, 0, 0], ["Y", "9d", 0.5, 0, 0.5], ["Sc", "3b", 0, 0, 0.5], ["O", "6c", 0, 0, 0.2291], ["O", "18h", 0.1604, 0.8396, 0.561]], "relaxed_in": "r²SCAN", "starting_structure": "a calculated one from the Alexandria database"}, "ground_state": {"method": "r²SCAN", "program": "dft", "energy_above_hull_meV_per_atom": 17, "magnetic_order": "none"}, "notes_on_the_results": {"notes": ["Without the coupling, the conduction edge at Γ has three levels within 41 meV. With it, the second pair of levels there lies 40 meV higher than the first, and the third 41 meV higher. The closest fit to one threefold level has a split-off energy of 1.4 meV. That doesn't count as a value, since unrelated levels can fit so small an energy by chance.", "Without the coupling, the valence edge isn't a threefold level that lies clear of the other bands, so it gets no split-off energy."]}, "run_times": {"this_property": ["r²SCAN+SOC single point with band energies (16 atoms, 50 k-points, with a search for the band edges over many further k-points): 15 s on 16 vCPUs (Intel Xeon)."]}}